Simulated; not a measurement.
{"step": "O3* → O2* + O*", "covered_by": "hfac*, 3 in the cell, or 1.7 a nm²", "abbreviations": {"hfac": "hexafluoroacetylacetonate, C5HO2F6"}, "face": "Rh(211)", "about": "Part of a network of reactions for the thermal atomic layer deposition of Rh on itself. The slab was cut from the crystal at rev-vdW-DF2's lattice (a = 3.811 Å), and is 8.4 Å thick, with its lowest 50% of atoms held. It has (111) terraces three atoms wide, between (100) steps. In rev-vdW-DF2's tests of this slab with Cl, CO and an adatom, a finer k-mesh than the energies' moved an energy of adsorption by up to 0.02 eV (1.3%), a wider cell (where the site was the same) by 0.006 eV (0.4%), and more held layers by 0.03 eV (1.7%), where the percentages are of those energies' mean size. The clean slab has no moment in rev-vdW-DF2, but r²SCAN+rVV10 has a magnetic state that is 2 meV an atom lower, which isn't used.", "method": "Plane-wave PAW DFT in our DFT code. rev-vdW-DF2 made the structures and vibrations, from starts that learned potentials proposed, and r²SCAN+rVV10, optB88-vdW and RPBE are single points on those structures. optB88-vdW is close kin to rev-vdW-DF2, so their agreement shows little. RPBE has no dispersion, so it binds large fragments too weakly, to the slab and to each other. A star marks what is adsorbed. Energies are electronic, with no zero-point energy unless they say so. PET-MAD ran with D3 dispersion. The slab is Rh120, with its lowest 60 atoms held, in a cell of 1.78 nm² by 27.5 Å, with a dipole correction. Its k-mesh is 2×2 shifted for structures and 2×2 shifted for energies, which are extrapolated from a Gaussian smearing of 0.2 eV. Each energy had a search for lower electronic states. rev-vdW-DF2's also tested for a magnet, and the other methods have spin only where it found one. In a bond or a structure the slab's atoms are marked (s) and the layer's (l), and z is from the slab's highest atom under the layer alone. Atoms count as bonded within 1.22 times the sum of their covalent radii plus 0.1 Å, and hollows of different stacking aren't told apart. Wavenumbers are with the slab held still, so by the reduced mass the stretch of a bond to one of its atoms is too low, by up to about half where that atom is much the lighter. The layer is held still too, so the stretch of a heavy atom's bond to one of its light atoms can be several times too low. The layer's copies are spectators, and whatever the equation names is added to them. Every structure has that same count, which stay whole on the slab but are arranged anew, and its energy is taken against the layer alone, as its own search arranged it, which needn't be the lowest way. What is added can squeeze the spectators into the rest of a small cell, which can cost more than on a wide face at this coverage. Only a metal atom that is added, bare or in a complex, may bond to spectators, and not if one of its ligands is their like. Any other bond to one counts as another species, and so as another step. Whether such a layer would form, or last at a process's temperature, isn't tested here. Each reactant and product is at its lowest found, in a cell of its own with the whole layer. But O3* was sought by landing the free molecule, so a lower form may lie behind a barrier. A path may pass through such a form, and the values still count from the given one.", "the_layer_alone_in_rev-vdW-DF2": {"copies_by_their_bonds": {"C to 1 Rh (×2); O to 1 Rh (×2)": 3}}, "search": "The learned potential PET-MAD began 18 scans and 40 guesses with the bonds half made, tried tops in 64 further arrangements of the spectators, and refined the lowest. DFT tried 2 of its lowest paths, and a lower one may exist. Moves between sites, of the spectators too, are taken to be faster than the step.", "known_errors": ["Against 15 barriers of small molecules on Ru, Rh, Ir and NiAl, derived from measurements (three are those of functionals that match molecular beams, one of them RPBE), the mean absolute error was 0.41 eV (46% of the mean size) in rev-vdW-DF2, 0.50 (55%) in r²SCAN+rVV10, 0.35 (39%) in optB88-vdW and 0.16 (18%) in RPBE. On average rev-vdW-DF2 put the 7 from the gas 0.56 eV (77%) too low, the 5 splittings on the surface 0.29 eV (31%) too low and the 3 recombinations 0.28 eV (22%) too high. In rev-vdW-DF2, 29 differences between them of over 0.2 eV (0.87 on average) were 58% off, and 86% had the right sign. So rev-vdW-DF2 missed our pass mark (0.2 eV and 25%, with differences under 50% off and 85% right in sign). RPBE met it. Trends between faces are barely tested. No measured case had a halogen, a precursor or a large ligand, or was on Mo or a silicide.", "That check is of clean faces. Among spectators only two values were checked, water's binding among O on Ru and CO's barrier to burning among O on Rh (with 0.44 of a layer, against the measured 0.5), and the mean absolute error was 0.18 eV (20% of the mean size) in rev-vdW-DF2, 0.33 (37%) in r²SCAN+rVV10, 0.18 (21%) in optB88-vdW and 0.27 (30%) in RPBE. These are too few for a pass.", "A lower arrangement may exist. A fragment that is no step's reactant has seldom had such a start.", "Of 161 random states and tops on covered faces, a search twice as long from another seed found one lower by over 0.1 eV for 29 (18%), by 1.12 eV at most, and only a higher one for 25. It found one for 1 of the 2 that had none.", "In 14 random cases with no spin in the narrower cells, VASP's r²SCAN+rVV10 gave the saddles' heights over their two ends within 0.008 eV of this program's on average (1.0% of their mean size), and 0.04 eV at worst."], "outcome": "The top is a saddle that was converged on DFT's forces, with a negative curvature along its mode. DFT relaxations from its two sides gave the structures before and after it. Those could stop at 0.05 eV/Å, so either may be a shelf and no true minimum.", "top_above_the_reactants_eV": {"covered": {"rev-vdW-DF2": 0.01, "r²SCAN+rVV10": 0.04, "optB88-vdW": 0.0, "RPBE": 0.01, "range": "0.04 eV, of values near zero (0.04 eV without RPBE)"}}, "top_above_the_free_molecule_eV": {"covered": {"rev-vdW-DF2": -3.01, "r²SCAN+rVV10": -3.24, "optB88-vdW": -3.11, "RPBE": -2.3, "range": "0.94 eV, 32% of their mean size (0.23 eV without RPBE)", "signs": "agree"}}, "top_above_the_products_eV": {"covered": {"rev-vdW-DF2": 2.64, "r²SCAN+rVV10": 2.84, "optB88-vdW": 2.65, "RPBE": 2.4, "range": "0.44 eV, 17% of their mean size (0.20 eV without RPBE)"}}, "reaction_energy_eV": {"covered": {"rev-vdW-DF2": -2.63, "r²SCAN+rVV10": -2.8, "optB88-vdW": -2.65, "RPBE": -2.39, "range": "0.41 eV, 16% of their mean size (0.17 eV without RPBE)", "signs": "agree"}, "clean": {"rev-vdW-DF2": -2.81, "r²SCAN+rVV10": -2.96, "optB88-vdW": -2.83, "RPBE": -2.73}}, "entrance": "PET-MAD pressed the molecule through the layer onto the slab and lifted it off in several ways, and DFT relaxed only the highest point of the lowest one or two, with the height of its centre held and springs that keep its bonds from stretching far, which can raise it. A point whose layer then moved by over 0.8 Å is passed over, so the easiest way in may be lower. It lay 6.3 Å from the slab, and at -0.11 eV against the free molecule in rev-vdW-DF2. So no clear barrier over the gas was seen, but the potential may hide one further in. The layer moved by up to 0.7 Å in that relaxation, so a point further in may lie higher.", "rates": {"about": "By transition-state theory, at kT/h over the highest in free energy of the top and the two sides, with no tunnelling, diffusion or count of equivalent paths. Where two fragments meet, a constant is per site, and is to be multiplied by both coverages. The adsorbate's atoms vibrate harmonically on a rigid slab, with imaginary modes and those under 50 cm⁻¹ raised to that, which understates the entropy of what is loosely bound. They leave out the layer's own vibrations and the entropy of its arrangements.", "°C": [200, 300, 400], "forward": {"rev-vdW-DF2_zero_point_change_to_the_top_eV": -0.01, "rev-vdW-DF2_prefactor_over_the_top_at_300_°C_per_s": "5.0e+12", "log10_rate_constant_per_s": {"rev-vdW-DF2": [12.7, 12.7, 12.7], "r²SCAN+rVV10": [12.3, 12.4, 12.5], "optB88-vdW": [12.8, 12.8, 12.8], "RPBE": [12.7, 12.7, 12.7], "range": [0.5, 0.4, 0.3], "range_without_RPBE": [0.5, 0.4, 0.3]}}, "backward": {"rev-vdW-DF2_zero_point_change_to_the_top_eV": -0.04, "rev-vdW-DF2_prefactor_over_the_top_at_300_°C_per_s": "3.9e+13", "log10_rate_constant_per_s": {"rev-vdW-DF2": [-14.1, -9.2, -5.8], "r²SCAN+rVV10": [-16.3, -11.0, -7.3], "optB88-vdW": [-14.3, -9.4, -5.9], "RPBE": [-11.6, -7.2, -4.0], "range": [4.7, 3.8, 3.3], "range_without_RPBE": [2.2, 1.8, 1.5]}}, "from_the_gas": {"about": "Of an ideal gas that is trapped at every collision, and then either leaves or takes this step, on 15 sites a nm². It assumes a free way to where the path begins, which may be a ready hole in the layer, so the real chance may be orders of magnitude lower.", "collisions_per_site_and_s_at_10_Pa": [12000.0, 11000.0, 9800.0], "log10_chance_per_collision_if_the_way_in_is_free": {"rev-vdW-DF2": [0.0, 0.0, 0.0], "r²SCAN+rVV10": [0.0, 0.0, 0.0], "optB88-vdW": [0.0, 0.0, 0.0], "RPBE": [0.0, 0.0, 0.0], "range": [0.0, 0.0, 0.0], "range_without_RPBE": [0.0, 0.0, 0.0]}}}, "in_rev-vdW-DF2": {"apart": {"O3*": "O to 1 Rh (×2)", "O*": "O to 2 Rh", "O2*": "O to 1 Rh (×2)"}, "along_the_path": {"before": {"eV_against_the_top_on_the_structures_mesh": -0.01, "parting_O2–O3_Å": 1.4, "bonded": "O to 1 Rh (×2)"}, "top": {"eV_against_the_top_on_the_structures_mesh": 0.0, "parting_O2–O3_Å": 1.53, "bonded": "O to 1 Rh (×2)"}, "after": {"eV_against_the_top_on_the_structures_mesh": -1.81, "parting_O2–O3_Å": 3.92, "bonded": "O to 1 Rh (×2); O to 2 Rh"}}, "at_the_top": {"bonds_to_the_slab_Å": {"O1–Rh(s)": [1.96], "O3–Rh(s)": [1.87]}, "own_bonds_Å": {"O1–O2": 1.33, "O2–O3": 1.53}, "bader_charge_e": -0.66, "bader_charges_e": {"O1": -0.31, "O2": 0.04, "O3": -0.39}, "work_function_eV": {"the_layer_alone": 5.8, "with_it": 5.94}, "wavenumbers_cm-1": "275i 44 71 132 177 387 482 571 901", "to_the_nearest_spectators_Å": ["O3–O(l) 3.10", "O1–F(l) 3.12", "O3–F(l) 3.57"], "structure_Å": "O1 0.00 0.00 1.90; O2 -0.26 -1.11 2.58; O3 0.16 -2.39 1.86; Rh(s) -0.22 0.21 -0.04; Rh(s) 0.33 -2.49 0.00; O(l) 0.63 -5.45 1.99; F(l) 2.11 1.62 3.52; F(l) -2.96 -4.13 1.90"}}, "notes": ["On the clean face's lowest proposed path DFT found no saddle, as it only falls towards the products, so there is no top to compare.", "Some of the clean face's values are from a cell of another width."], "doubts": ["Some of these results are doubtful; see the notes after them."], "notes_on_the_results": {"doubts": ["On PET-MAD 30 of 56 starts of O3* broke up, so it may split where it reaches the slab, as most of those starts put it in a ready hole in the layer. Its state is only the lowest that stayed whole.", "In rev-vdW-DF2 3 of 5 starts of O3* on the clean face didn't stay as they were. The lowest of those became O2* + O*, 2.14 eV below the given state, which may be short-lived.", "On PET-MAD 97 of 112 starts of O3* on the clean face broke up, so it may split as it lands. Its state is only the lowest that stayed whole.", "In rev-vdW-DF2 1 of 4 starts of O2* on the clean face didn't stay as they were. The lowest of those became 2 O*, 1.84 eV below the given state, which may be short-lived.", "On PET-MAD 7 of 40 starts of O2* on the clean face broke up, so it may split as it lands. Its state is only the lowest that stayed whole."]}, "run_times": ["a search for a fragment's layers with the learned potential PET-MAD (218 atoms): 7,872 s on 16 vCPUs (AMD EPYC).", "anneals by molecular dynamics, and relaxations with a learned potential, and not DFT (162 atoms): 142 s on one shared H100.", "relaxations with a learned potential, and not DFT (162 atoms): 3 s on one shared H100.", "rev-vdW-DF2 relaxation of a slab in our DFT code, 5 runs (162 atoms): 321 to 2,163 s each on 16 vCPUs (AMD EPYC, Intel Xeon).", "rev-vdW-DF2 single point on a slab in our DFT code, with a search for lower electronic states, 3 runs (162 to 165 atoms): 86 to 798 s each on 16 vCPUs (AMD EPYC).", "a search for a fragment's poses with the learned potential PET-MAD (123 atoms): 1,705 s on 16 vCPUs (Intel Xeon).", "a search for a step's saddles with the learned potential PET-MAD, 2 runs (123 to 165 atoms): 1,768 to 3,509 s each on 16 vCPUs (AMD EPYC, Intel Xeon).", "a search for a fragment's poses among spectators with the learned potential PET-MAD (165 atoms): 1,838 s on 16 vCPUs (AMD EPYC).", "rev-vdW-DF2 search for a saddle and its ends in our DFT code, with the learned potential PET-MAD choosing the steps (165 atoms): 7,179 s on 16 vCPUs (Intel Xeon).", "r²SCAN+rVV10 single point on a slab in our DFT code, with a search for lower electronic states, 2 runs (162 to 165 atoms): 435 to 538 s each on 16 vCPUs (AMD EPYC).", "optB88-vdW single point on a slab in our DFT code, with a search for lower electronic states, 2 runs (162 to 165 atoms): 120 to 151 s each on 16 vCPUs (AMD EPYC).", "RPBE single point on a slab in our DFT code, with a search for lower electronic states, 2 runs (162 to 165 atoms): 92 to 162 s each on 16 vCPUs (AMD EPYC, Intel Xeon).", "rev-vdW-DF2 force constants of an adsorbate by finite differences in our DFT code (165 atoms): 1,609 s on 16 vCPUs (Intel Xeon)."]}